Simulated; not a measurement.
{"formula": "La2PdPtCu", "space_group": "P2_1/m", "property": "optical response and colour of a metal", "method": {"name": "r²SCAN", "program": "dft", "known_error": "In our tests on 21 metals, its reflectance near 633 nm missed the measured one by 4 percentage points in the median, but by 19 to 28 in copper, TiN and AuAl₂, and in an earlier test by 38 in VN."}, "notes": ["The spectrum is that of independent particles, without local fields or spin–orbit coupling. The free electrons' damping isn't calculated, but taken as 0.1 eV. The transitions between bands are smeared by 0.1 eV, and their lifetimes, which would smooth peaks and dips, are left out.", "A reflectance is a flat surface's at normal incidence, and the colour is that of its mirror reflection in daylight. They and ε are means over polarisations. The film is free-standing and has that mean ε, and the sunlight is AM1.5G. The sphere is far smaller than the wavelength, and a value for a range is a mean over photon energy.", "r²SCAN puts the filled d bands of Cu too high, so any transitions from them begin too low, in a true metal by some tenths of an eV. r²SCAN misplaces the f levels of La, so the transitions from or to them are unreliable.", "The lowest plasmon is taken as the first energy at which ε₁ rises through zero with an ε₂ under 2, or under 5 if that zero is sharp. The strongest peak of energy loss can lie far higher. Over 8 eV ε₁ often grazes zero, so the plasmon can be many eV wide, and another zero could have counted. Its energy hasn't been tested against measurement."], "structure": {"cell": {"a": 7.307, "b": 4.296, "c": 7.89, "beta": 112.35}, "sites": [["La", "2e", 0.0386, 0.25, 0.1976], ["La", "2e", 0.6124, 0.25, 0.3462], ["Pd", "2e", 0.0938, 0.25, 0.6111], ["Pt", "2e", 0.6799, 0.25, 0.8354], ["Cu", "2e", 0.3682, 0.25, 0.9471]], "relaxed_in": "r²SCAN", "starting_structure": "a calculated one from the Alexandria database"}, "values": {"unscreened_plasma_energy_of_free_electrons_eV": 2.89, "least_unscreened_plasma_energy_over_polarisations_eV": 2.69, "polarisation_of_plasmon_and_onset": "in the direction in which the crystal conducts best", "lowest_plasmon_eV": 11.84, "interband_onset_eV": null, "reflectance_percent": {"450 nm": 44, "550 nm": 44, "633 nm": 46, "650 nm": 47}, "permittivity_at_633_nm": {"ε1": 0.35, "ε2": 13}, "interband_ε2": {"0.5 eV": 68, "0.75 eV": 49, "1 eV": 34, "1.25 eV": 25, "1.5 eV": 19, "2 eV": 12, "3 eV": 13, "5 eV": 8.0}, "colour_CIELAB": {"L*": 72, "a*": 0, "b*": 0, "C*": 0}, "sunlight_absorbed_by_an_opaque_piece_percent": 46, "daylight_through_a_10_nm_film_percent": 33, "width_of_hyperbolic_range_eV": 0.0, "absorption_of_a_small_sphere_in_water_um2_per_um3": {"400 to 700 nm": 17, "700 to 1350 nm": 6.7}, "mean_interband_ε2_from_800_to_2500_nm": 37}, "ground_state": {"method": "r²SCAN", "program": "dft", "energy_above_hull_meV_per_atom": 92, "magnetic_order": "none"}, "notes_on_the_results": {"notes": ["The free electrons' plasma energy is 2.89 eV (3.2 along b, 2.8 at 8° from a and 2.7 nearly perpendicular to the ab plane). The plasmon is given for light polarised in the direction in which the crystal conducts best. That polarisation's ε₁ first rises through zero at 1.92 eV, but with an ε₂ of 13 that is too damped to count as a plasmon. The lowest zero that is sharp, or has little loss, is the plasmon at 11.84 eV.", "For light polarised in the direction in which the crystal conducts best, the ε₂ of the transitions between bands is already over 1 at 0.3 eV, the lowest energy that is looked at, so no onset is given. A clear window, in which it stays under 1 just above the plasmon, is looked for only where the plasmon lies under 5 eV.", "At 633 nm, by axis, ε is −0.33 + 10i at 34° from c, 0.63 + 15i at 12° from a and 0.76 + 13i along b. Depending on the polarisation, the reflectance runs from 43 to 49%, a contrast of 6 points.", "The absorption of a small sphere of it in water has no strong, clear peak between 0.5 and 5 eV, but rises to 66 μm² per μm³ by 5 eV. The sphere's plasmon needs ε₁ near −3.5 and a small ε₂.", "From 3.07 eV to 4.13 eV, ε₁ is negative for one polarisation and positive for another, and that is the widest of several such stretches. But to count as hyperbolic it has to be larger in size than ε₂ in both, and no such range is 0.05 eV wide. Within that stretch it comes nearest at 3.80 eV, where ε is −1.0 + 11i along b and 1.5 + 11i at 34° from c."]}, "run_times": {"this_property": ["r²SCAN single point with independent-particle optics (10 atoms, 250 k-points, 211 bands, k·p interpolation between the k-points): 8.4 min on 4 vCPUs (Intel Xeon)."]}}